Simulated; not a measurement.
{"formula": "AgI", "space_group": "P6_3mc", "property": "the elastic constants, and the bulk, shear and Young's moduli", "method": {"name": "small strains, starting from the crystal as relaxed in vdW-DF-cx", "program": "VASP 6.6.1", "run_in": "vdW-DF-cx", "as_run": ["VASP strained the relaxed crystal, in vdW-DF-cx."], "in_general": "The cell is strained slightly along each independent direction, its atoms are relaxed, and the elastic constants are read from the stresses, in the ground state's own method and magnetic order. The moduli are Hill's means for a dense polycrystal at 0 K. They say how a perfect crystal gives at first, and nothing of when it yields or breaks. Our DFT code, VASP or ABINIT gives the forces and stresses, and our own scripts fit the constants to them. Outside our DFT code they also relax the atoms, and they correct VASP's stress for its cutoff."}, "notes": ["VASP strained the relaxed crystal, in vdW-DF-cx."], "structure": {"cell": {"a": 4.589, "c": 7.506}, "sites": [["Ag", "2b", "1/3", "2/3", 0], ["I", "2b", "1/3", "2/3", 0.3739]], "relaxed_in": "vdW-DF-cx", "starting_structure": "a measured one from the Crystallography Open Database"}, "values": {"bulk_modulus_in_GPa": 32, "shear_modulus_in_GPa": 5, "Young's_modulus_in_GPa": 13}, "notes_on_the_results": {"notes": ["Elastic constants in GPa (atoms relaxed under strains of about 1%, x along a and y in the plane of a and b): C₁₁ = 37.6, C₁₂ = 29.5, C₁₃ = 26.6, C₃₃ = 43.1, C₄₄ = 3.8.", "A polycrystal, by Hill's mean: bulk modulus 31.5 GPa, shear modulus 4.6 GPa, Young's modulus 13.0 GPa, Poisson's ratio 0.43."]}, "run_times": {"this_calculation": ["The learned potential PET-OMat, finite-difference Hessian to precondition DFT's relaxation, 5 runs (4 atoms): 8 to 9 s each on 4 vCPUs (Intel Xeon), summing to 44 s.", "VASP, vdW-DF-cx relaxation in a fixed cell for the elastic constants, 5 runs (4 atoms, 196 k-points): from 58 s (2 steps) to 2.8 min (3 steps) on 16 vCPUs, summing to 8.2 min.", "Together these used 2.2 vCPU-hours."]}}